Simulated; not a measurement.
{"formula": "Sc8P3Se4", "space_group": "C2/m", "property": "relaxed structure and formation energy", "method": {"name": "r²SCAN", "program": "dft", "known_error": "On compounds other than oxides and halides in our tests, it missed measured formation enthalpies by 0.06 eV per atom and volumes by 1.6% on average. Its competing phases and elements may have used any of our builds. Put on one zero, their energies agreed within 0.13 meV per atom in nine of ten, but about one magnetic run in fifty ended in another state."}, "notes": ["A learned potential took the relaxation's first steps, and DFT finished it. No distortion of lower symmetry was looked for, except any that an order of spins or orbitals brings, so the crystal may be unstable against one.", "The hull is built from a list of measured and predicted phases of these elements, in the same method. Most of those were relaxed by a learned potential and then loosely by DFT, which in a few left the potential's cell as it was.", "In our tests the cohesive energies of 22 transition metals missed by 0.4 eV per atom on average, and a compound carries its elements' errors in proportion.", "The states at the Fermi level are averaged over about 0.1 eV.", "A label such as Sc1 counts that element's sites, in the structure's order.", "The formation energy is relative to hcp Sc (ferromagnetic in r²SCAN, unlike the real metal; the moments lower that metal by about 40 meV per Sc atom), black P (measured enthalpies usually start from red P or else from white P, which lies higher) and trigonal Se.", "Our list of phases has no other structure of this formula, so none was compared."], "structure": {"cell": {"a": 10.675, "b": 10.697, "c": 7.55, "beta": 134.88}, "sites": [["Sc", "4g", 0, 0.2406, 0], ["Sc", "4h", 0, 0.2478, 0.5], ["Sc", "4i", 0.2389, 0, 0.4868], ["Sc", "4i", 0.2398, 0, 0.9974], ["P", "2a", 0, 0, 0], ["P", "4f", 0.25, 0.25, 0.5], ["Se", "2b", 0, 0.5, 0], ["Se", "2d", 0, 0.5, 0.5], ["Se", "4e", 0.25, 0.25, 0]], "relaxed_in": "r²SCAN", "before_relaxation": {"source": "a calculated one from the Alexandria database", "space_group": "C2/m", "cell": {"a": 10.687, "b": 10.711, "c": 7.561, "beta": 134.9}, "sites": [["Sc", "4g", 0, 0.2407, 0], ["Sc", "4h", 0, 0.2477, 0.5], ["Sc", "4i", 0.2386, 0, 0.4866], ["Sc", "4i", 0.2401, 0, 0.9977], ["P", "2a", 0, 0, 0], ["P", "4f", 0.25, 0.25, 0.5], ["Se", "2b", 0, 0.5, 0], ["Se", "2d", 0, 0.5, 0.5], ["Se", "4e", 0.25, 0.25, 0]]}}, "values": {"formation_energy_eV_per_atom": -1.671, "energy_above_hull_meV_per_atom": 64, "cohesive_energy_eV_per_atom": 5.17, "band_gap_eV": 0.0, "states_at_fermi_level_per_eV_per_atom": 0.45, "unenhanced_sommerfeld_coefficient_mJ_per_K2_per_mol_of_atoms": 1.07, "density_g_per_cm3": 4.18, "volume_Å3_per_atom": 20.36, "magnetic_order": "none", "dimensions_of_bonding": 3, "is_polar": false, "nearest_neighbours_Å": {"Sc–P": 2.57, "Sc–Se": 2.67}, "neighbours": {"Sc1": "3 P (1 at 2.57 and 2 at 2.68 Å), 3 Se (2 at 2.67 and 1 at 2.78 Å) and 4 Sc (2 at 3.64 and 2 at 3.66 Å) [ScP₃Se₃ octahedron]", "Sc2": "2 P at 2.67 Å and 3 Se (2 at 2.67 and 1 at 2.70 Å) [ScP₂Se₃ square pyramid]", "Sc3": "3 P (1 at 2.60 and 2 at 2.68 Å), 2 Se at 2.72 and 2.75 Å and 9 Sc at 3.62 to 3.85 Å", "Sc4": "1 P at 2.57 Å, 4 Se (2 at 2.68, 1 at 2.69 and 1 at 2.76 Å) and 9 Sc at 3.62 to 3.85 Å", "P1": "6 Sc (4 at 2.57 and 2 at 2.60 Å)", "P2": "6 Sc (2 at 2.67 and 4 at 2.68 Å)", "Se1": "6 Sc (2 at 2.75, 2 at 2.76 and 2 at 2.78 Å)", "Se2": "6 Sc (2 at 2.69, 2 at 2.70 and 2 at 2.72 Å)", "Se3": "6 Sc (4 at 2.67 and 2 at 2.68 Å)"}, "lowest_mixture_of_other_formulas": [{"formula": "Sc2PSe", "space_group": "P6_3/mmc", "share_of_atoms": 0.733, "formation_energy_eV_per_atom": -1.861, "structure_is_by_analogy": true}, {"formula": "Sc6PSe5", "space_group": "C2/m", "share_of_atoms": 0.2, "formation_energy_eV_per_atom": -1.851, "structure_is_from": "Alexandria"}, {"formula": "Sc", "share_of_atoms": 0.067}], "energy_above_that_mixture_meV_per_atom": 64}, "notes_on_the_results": {"notes": ["Through its 1 to 3 P and 2 to 4 Se, each Sc shares edges with 8 to 12 Sc, and corners with 6 to 9 Sc (Sc–P/Se–Sc 88 to 180°).", "No lower state came from starting with parallel or opposed spins."]}, "run_times": {"relaxation_and_ground_state": ["The learned potential PET-MAD, first guess at the structure, which DFT may not use (15 atoms): 12 s on 4 vCPUs (AMD EPYC).", "r²SCAN single point (15 atoms, 3×3×3 k-mesh, spin-polarised): 15 s on 4 vCPUs (AMD EPYC).", "r²SCAN single point, 12 runs: from 7 s (15 atoms, 128 k-points, light settings) to 35 s (15 atoms, 5×5×5 k-mesh, spin-polarised, light settings) on 16 vCPUs, summing to 3.2 min.", "r²SCAN relaxation (15 atoms, 5×5×5 k-mesh, 5 steps): 15 s on 16 vCPUs (AMD EPYC).", "r²SCAN single point with band energies (15 atoms, 144 k-points, bands at 239 k-points): 25 s on 16 vCPUs (AMD EPYC).", "Together these used 63 vCPU-minutes."]}}